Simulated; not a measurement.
{"formula": "Nb3Te4S2", "space_group": "C2/m", "property": "relaxed structure and formation energy", "method": {"name": "r²SCAN+rVV10", "program": "dft", "known_error": "On layered crystals in our tests, it missed measured formation enthalpies by 0.08 eV per atom and volumes by 1.9% on average. Its competing phases and elements may have used any of our builds. Put on one zero, their energies agreed within 0.13 meV per atom in nine of ten, but about one magnetic run in fifty ended in another state."}, "notes": ["A learned potential took the relaxation's first steps, and DFT finished it. No distortion of lower symmetry was looked for, except any that an order of spins or orbitals brings, so the crystal may be unstable against one.", "The values with spin–orbit coupling rest on a further run, with no atom moved. All the others leave it out.", "The hull is built from a list of measured and predicted phases of these elements, in the same method. Most of those were relaxed by a learned potential and then loosely by DFT, which in a few left the potential's cell as it was.", "In our tests the cohesive energies of 22 transition metals missed by 0.4 eV per atom on average, and a compound carries its elements' errors in proportion.", "The states at the Fermi level are averaged over about 0.1 eV.", "A label such as Nb1 counts that element's sites, in the structure's order.", "The formation energy is relative to bcc Nb, trigonal Te and orthorhombic S₈.", "Our list of phases has no other structure of this formula, so none was compared."], "values": {"formation_energy_eV_per_atom": -0.761, "energy_above_hull_meV_per_atom": 58, "cohesive_energy_eV_per_atom": 4.81, "band_gap_eV": 0.0, "states_at_fermi_level_per_eV_per_atom": 0.3, "unenhanced_sommerfeld_coefficient_mJ_per_K2_per_mol_of_atoms": 0.71, "density_g_per_cm3": 6.35, "volume_Å3_per_atom": 24.79, "magnetic_order": "none", "formation_energy_with_spin_orbit_eV_per_atom": -0.76, "band_gap_with_spin_orbit_eV": 0.0, "states_at_fermi_level_with_spin_orbit_per_eV_per_atom": 0.3, "dimensions_of_bonding": 2, "is_polar": false, "nearest_neighbours_Å": {"Nb–S": 2.41, "Nb–Te": 2.69}, "neighbours": {"Nb1": "2 S at 2.57 Å, 4 Te at 2.80 Å and 4 Nb at 3.20 Å [NbS₂Te₄ octahedron, angles 80 to 100°]", "Nb2": "2 S at 2.41 Å (97° apart), 4 Te (1 at 2.69, 2 at 2.89 and 1 at 2.92 Å) and 2 Nb at 3.20 Å [NbS₂Te₄ octahedron, angles 77 to 108°]", "Te1": "3 Nb (2 at 2.89 and 1 at 2.92 Å)", "Te2": "3 Nb (1 at 2.69 and 2 at 2.80 Å)", "S": "3 Nb (2 at 2.41 and 1 at 2.57 Å)"}, "lowest_mixture_of_other_formulas": [{"formula": "NbTe2", "space_group": "C2/m", "share_of_atoms": 0.444, "formation_energy_eV_per_atom": -0.547, "structure_is_from": "the Materials Project"}, {"formula": "Nb2S3", "space_group": "P6_322", "share_of_atoms": 0.37, "formation_energy_eV_per_atom": -1.361, "structure_is_from": "our own calculations"}, {"formula": "NbTe4", "space_group": "P4/ncc", "share_of_atoms": 0.185, "formation_energy_eV_per_atom": -0.385, "structure_is_from": "the Materials Project"}], "energy_above_that_mixture_meV_per_atom": 58}, "structure": {"cell": {"a": 14.534, "b": 3.596, "c": 9.136, "beta": 110.88}, "sites": [["Nb", "2a", 0, 0, 0], ["Nb", "4i", 0.3625, 0, 0.7169], ["Te", "4i", 0.3042, 0, 0.376], ["Te", "4i", 0.3535, 0, 0.0059], ["S", "4i", 0.0303, 0, 0.2947]], "relaxed_in": "r²SCAN+rVV10", "before_relaxation": {"source": "a calculated one, made by putting other elements into a structure from the Materials Project or the Crystallography Open Database and relaxing it with the learned potential PET-OMat", "space_group": "C2/m", "cell": {"a": 15.154, "b": 3.549, "c": 9.195, "beta": 111.44}, "sites": [["Nb", "2a", 0, 0, 0], ["Nb", "4i", 0.3639, 0, 0.7189], ["Te", "4i", 0.2985, 0, 0.3748], ["Te", "4i", 0.3554, 0, 0.0079], ["S", "4i", 0.0302, 0, 0.2953]]}}, "notes_on_the_results": {"notes": ["Through its 4 Te and 2 S, each Nb shares edges with 6 Nb.", "The strongest bonds, judged by their lengths, form layers, and the shortest contact between those is Te–Te at 3.47 Å.", "No lower state came from starting with parallel spins."]}, "run_times": {"relaxation_and_ground_state": ["The learned potential PET-MAD, first guess at the structure, which DFT may not use (9 atoms): 12 s on 4 vCPUs (AMD EPYC).", "r²SCAN+rVV10 single point, 4 runs (9 atoms): from 8 s (144 k-points, light settings) to 19 s (144 k-points, spin-polarised, light settings) on 4 vCPUs (Intel Xeon), summing to 55 s.", "r²SCAN+rVV10 relaxation, 3 runs (9 atoms): from 13 s (180 k-points, 2 steps) to 96 s (432 k-points, 4 steps) on 4 vCPUs, summing to 2.3 min.", "r²SCAN+rVV10 single point with band energies (9 atoms, 225 k-points, bands at 282 k-points): 39 s on 4 vCPUs (Intel Xeon 6975P-C).", "r²SCAN+rVV10 single point with density of states (9 atoms, 96 k-points, 768-point k-mesh for the density of states): 31 s on 4 vCPUs (Intel Xeon Platinum 8488C).", "r²SCAN+rVV10+SOC single point with density of states (9 atoms, 96 k-points, 768-point k-mesh for the density of states): 4 s on one H100 GPU.", "Together these used 18 vCPU-minutes and 4 s of an H100."]}}